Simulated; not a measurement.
{"formula": "C24H8O6", "space_group": "P2_1/c", "property": "band gap", "method": {"name": "HSE06, without phonons or spin–orbit coupling, but for the values that name the coupling", "program": "dft", "known_error": ""}, "values": {"band_gap_eV": 1.59, "gap_type": "direct", "valence_top_at": "Γ", "conduction_bottom_at": "Γ", "least_direct_gap_eV": 1.59, "band_gap_with_spin_orbit_eV": 1.59}, "structure": {"cell": {"a": 3.656, "b": 18.827, "c": 10.668, "beta": 94.98}, "sites": [["C", "4e", -0.0074, 0.1949, 0.0671], ["C", "4e", 0.0673, 0.5749, 0.5154], ["C", "4e", 0.1317, 0.6476, 0.5271], ["C", "4e", 0.1281, 0.0483, 0.0961], ["C", "4e", 0.1982, 0.5254, 0.6144], ["C", "4e", 0.1858, 0.17, 0.1756], ["C", "4e", 0.2566, 0.0969, 0.192], ["C", "4e", 0.3216, 0.2205, 0.2717], ["C", "4e", 0.3883, 0.6225, 0.1038], ["C", "4e", 0.3891, 0.5482, 0.7263], ["C", "4e", 0.4788, 0.0001, 0.6815], ["C", "4e", 0.4584, 0.072, 0.302], ["H", "4e", 0.0592, 0.7513, 0.4436], ["H", "4e", 0.285, 0.6687, 0.6098], ["H", "4e", 0.3217, 0.019, 0.5973], ["H", "4e", 0.4424, 0.604, 0.7433], ["O", "4e", 0.1861, 0.6087, 0.0118], ["O", "4e", 0.2742, 0.2161, 0.767], ["O", "4e", 0.4745, 0.6939, 0.1234]], "relaxed_in": "r²SCAN+rVV10", "starting_structure": "a measured one from the Crystallography Open Database"}, "ground_state": {"method": "r²SCAN+rVV10", "program": "dft", "energy_above_hull_meV_per_atom": 198, "band_gap_eV": 1.19, "magnetic_order": "none"}, "notes_on_the_results": {"notes": ["Spin–orbit coupling doesn't change the gap in r²SCAN on this structure, and so is taken not to change HSE06's."]}, "run_times": {"this_property": ["HSE06 single point with band energies (76 atoms, 14 k-points, bands at 6 k-points): 74 s on 32 vCPUs (Intel Xeon).", "r²SCAN single point, 2 runs (76 atoms): 10 s (14 k-points) and 34 s (54 k-points) on 16 vCPUs (Intel Xeon).", "r²SCAN single point with band energies, 2 runs (76 atoms, 14 k-points): 11 s (bands at 5 k-points) and 23 s (bands at 34 k-points) on 16 vCPUs (Intel Xeon).", "r²SCAN+SOC single point with band energies (76 atoms, 14 k-points, with a search for the band edges over many further k-points): 70 s on 16 vCPUs (Intel Xeon).", "Together these used 79 vCPU-minutes.", "Of these, the runs added for a study of the band edges with spin–orbit coupling (methods run: r²SCAN, r²SCAN+SOC) used 39 vCPU-minutes.", "A calculation may also rest on runs that weren't added for it."]}}